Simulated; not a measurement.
{"formula": "Ba3Pb2(BO3)3Cl", "space_group": "C222_1", "property": "Pockels effect", "method": {"name": "r²SCAN perturbation theory for χ⁽²⁾, the Raman tensors, the Born charges and the vibrations at Γ, in a clamped cell at 0 K and at low optical frequency", "program": "The DFT code, with our own scripts for combining those by Veithen, Gonze and Ghosez's formula", "known_error": "In our tests on ten bulk crystals with gaps over 1.5 eV in r²SCAN, a main entry was typically 16% from the measured one and 0.6 to 1.3 times it, but three or four times off against films of AlN and GaN, and other entries were rougher."}, "notes": ["r is in Voigt's notation, with x, y and z along a, b and c. Symmetry gives the entries that aren't listed, and all change sign in the inverted crystal.", "Each largest value is over all polarisations of the light and directions of the field. The field's sense, which isn't given, is the one that makes r positive, and its parts' signs follow that.", "A field E changes the refractive index n by −n³rE/2.", "The values leave out spin–orbit coupling.", "The remaining notes are on the crystal's structure and ground state.", "The gap in r²SCAN is typically 20 to 30% too narrow, by our tests.", "With spin–orbit coupling a gap in r²SCAN is usually too narrow, so it needn't be nearer the real one than the gap without."], "values": {"largest_r_pm_per_V": 0.96, "largest_n3r_pm_per_V": 6.44, "largest_n3r_over_the_permittivity_along_the_field_pm_per_V": 0.33, "of_the_largest_r": {"light_polarised": "at θ = 45° from z and φ = 0° from x", "field": "along b", "electrons_part_pm_per_V": 0.3, "ions_part_pm_per_V": 0.66, "clamped_permittivity_along_the_field": 19.5, "vibrations_that_give_most": [{"frequency_cm-1": 160, "part_pm_per_V": -0.68, "kinetic_energy": "71% on O and 20% on Ba"}, {"frequency_cm-1": 115, "part_pm_per_V": 0.56, "kinetic_energy": "50% on Ba and 33% on O"}, {"frequency_cm-1": 175, "part_pm_per_V": 0.49, "kinetic_energy": "91% on O"}]}, "r_pm_per_V": {"r52": -0.96, "r41": 0.46, "r63": -0.2}, "electrons_parts_pm_per_V": {"r52": -0.3, "r41": -0.3, "r63": -0.3}, "ions_parts_pm_per_V": {"r52": -0.66, "r41": 0.76, "r63": 0.1}, "refractive_indices_for_light_polarised": {"along a": 1.897, "along b": 1.891, "along c": 1.876}}, "structure": {"cell": {"a": 10.508, "b": 14.358, "c": 7.968}, "sites": [["Ba", "4a", 0.2347, 0, 0], ["Ba", "4b", 0, 0.3484, 0.25], ["Ba", "4b", 0, 0.6437, 0.25], ["Pb", "8c", 0.1468, 0.1206, 0.4227], ["B", "4a", 0.6241, 0, 0], ["B", "8c", 0.2093, 0.2166, 0.0429], ["O", "4a", 0.493, 0, 0], ["O", "8c", 0.1331, 0.1623, 0.1448], ["O", "8c", 0.163, 0.3016, 0.9888], ["O", "8c", 0.1714, 0.3129, 0.4953], ["O", "8c", 0.1883, 0.4917, 0.8482], ["Cl", "4b", 0, 0.9421, 0.25]], "relaxed_in": "r²SCAN", "starting_structure": "a measured one from the Crystallography Open Database"}, "ground_state": {"method": "r²SCAN", "program": "dft", "energy_above_hull_meV_per_atom": 0, "magnetic_order": "none"}, "notes_on_the_results": {"notes": ["The electrons' response keeps r²SCAN's own gap, which is about 3.9 eV on its k-mesh, though a mesh can miss the band edges. The cell is clamped, as above its acoustic resonances, so the part that a piezoelectric strain adds is left out.", "An assumed error of 0.06 eV/Å² in the force constants could change the largest r by about 0.13 pm/V.", "The product n³r is largest for about the same light and field as r.", "The ratio of n³r to the clamped permittivity along the field is largest for about the same light and field as r."]}, "run_times": {"this_property": ["r²SCAN DFPT Raman tensors and χ⁽²⁾ with their ground state (36 atoms, 2×2×2 k-mesh, 3×3×3 k-mesh for the density and further k-points of its own for the field's response): 7.0 min on 16 vCPUs (Intel Xeon).", "r²SCAN DFPT Γ-point phonons, permittivity and Born charges with their ground state (36 atoms, 3×3×3 k-mesh, further k-points of its own for the field's response): 3.0 min on 16 vCPUs (Intel Xeon).", "Together these used 2.7 vCPU-hours."]}}